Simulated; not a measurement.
{"step": "SiH3N(CH3)2* → N(CH3)2* + SiH3*", "face": "NbSi₂(10-12)", "about": "Part of a network of reactions for the thermal atomic layer deposition of NbSi2 on itself. The slab was cut from the crystal at rev-vdW-DF2's lattice (a = 4.810, c = 6.607 Å), and is 7.6 Å thick, with its lowest 52% of atoms held and Si outermost. In rev-vdW-DF2 it had the lowest surface energy, by only 1 to 3%, of 24 endings of 6 low-index faces that aren't polar, each in its smallest cell, at chemical potentials midway between those of the film's equilibria with its two neighbouring solids. In rev-vdW-DF2's tests of this slab with Cl, CO and an adatom, a finer k-mesh than the energies' moved an energy of adsorption by up to 0.006 eV (0.5%), a wider cell (where the site was the same) by 0.01 eV (1.0%), and more held layers by 0.03 eV (2.5%), where the percentages are of those energies' mean size.", "method": "Plane-wave PAW DFT in our DFT code. rev-vdW-DF2 made the structures and vibrations, from starts that learned potentials proposed, and r²SCAN+rVV10, optB88-vdW and RPBE are single points on those structures. optB88-vdW is close kin to rev-vdW-DF2, so their agreement shows little, and RPBE has no dispersion, so it binds large fragments too weakly. A star marks what is adsorbed. Each fragment is alone in its cell on a clean face, where a film that grows is crowded and rough. Energies are electronic, with no zero-point energy unless they say so. The slab is Nb27Si60, with its lowest 45 atoms held, in a cell of 1.53 nm² by 25 Å, with a dipole correction. Its k-mesh is 2×2 shifted for structures and 3×3 shifted for energies, which are extrapolated from a Gaussian smearing of 0.2 eV. Each energy had a search for lower electronic states. rev-vdW-DF2's also tested for a magnet, and the other methods have spin only where it found one. Wavenumbers are with the slab held still, so by the reduced mass the stretch of a bond to one of its atoms is too low, by up to about half where that atom is much the lighter. Reactants and products are each at their lowest found, and apart, from runs that aren't among those timed here. For a metal complex that any cycle doses, a whole silane, H2, O2, O3 and N2O, that is only among the forms in which it lands from the gas. Free molecules and solids were relaxed in rev-vdW-DF2 too, in cells and meshes of their own, and each method has one cutoff for them and the slab. Atoms count as bonded within 1.22 times the sum of their covalent radii plus 0.1 Å, and hollows of different stacking aren't told apart.", "search": "The learned potential PET-MAD began 18 scans and 40 guesses with the bonds half made, and refined the lowest, which it also tried at 24 other places. Another learned potential climbed from 32 copies of the lowest tops. DFT tried 4 of the lowest paths, and a lower one may exist. Moves between sites and conformers are taken to be faster than the step. One calculator jumped between all these structures, which is the likely cause of any warning on its trajectory's energy.", "known_errors": ["Against 15 barriers of small molecules on Ru, Rh, Ir and NiAl, derived from measurements (three are those of functionals that match molecular beams, one of them RPBE), the mean absolute error was 0.41 eV (46% of the mean size) in rev-vdW-DF2, 0.50 (55%) in r²SCAN+rVV10, 0.35 (39%) in optB88-vdW and 0.16 (18%) in RPBE. On average rev-vdW-DF2 put the 7 from the gas 0.56 eV (77%) too low, the 5 splittings on the surface 0.29 eV (31%) too low and the 3 recombinations 0.28 eV (22%) too high. In rev-vdW-DF2, 29 differences between them of over 0.2 eV (0.87 on average) were 58% off, and 86% had the right sign. So rev-vdW-DF2 missed our pass mark (0.2 eV and 25%, with differences under 50% off and 85% right in sign). RPBE met it. Trends between faces are barely tested. No measured case had a halogen, a precursor or a large ligand, or was on Mo or a silicide.", "A random 162 steps were searched again on PET-MAD alone, about three times as hard and from another seed. In rev-vdW-DF2 its top was over 0.1 eV lower (about 14% of a typical barrier) in 24, and that much higher in 11. Only 10 of the lower ones were converged saddles that lead to the products, and those were at most 0.5 eV lower.", "As a test of the program alone, VASP made r²SCAN+rVV10 single points on the same structures for 1099 steps of smaller fragments without spin. Its barriers differed from our DFT code's by a mean 0.004 eV (0.6% of their mean size), and by at most 0.03."], "outcome": "The top is a saddle that was converged on DFT's forces, with a negative curvature along its mode. DFT relaxations from its two sides gave the structures before and after it. Those could stop at 0.05 eV/Å, so either may be a shelf and no true minimum.", "top_above_the_reactants_eV": {"rev-vdW-DF2": 0.31, "r²SCAN+rVV10": 0.38, "optB88-vdW": 0.31, "RPBE": 0.35, "range": "0.07 eV, 21% of their mean size (0.07 eV without RPBE)"}, "top_above_the_free_molecule_eV": {"rev-vdW-DF2": -1.4, "r²SCAN+rVV10": -1.45, "optB88-vdW": -1.21, "RPBE": -0.21, "range": "1.24 eV, 116% of their mean size (0.24 eV without RPBE)", "signs": "agree"}, "reaction_energy_eV": {"rev-vdW-DF2": -0.28, "r²SCAN+rVV10": -0.3, "optB88-vdW": -0.41, "RPBE": -0.23, "range": "0.18 eV, 59% of their mean size (0.13 eV without RPBE)", "signs": "agree"}, "rates": {"about": "By transition-state theory, at kT/h over the highest in free energy of the top and the two sides, with no tunnelling, diffusion or count of equivalent paths. Where two fragments meet, a constant is per site, and is to be multiplied by both coverages. The adsorbate's atoms vibrate harmonically on a rigid slab, with imaginary modes and those under 50 cm⁻¹ raised to that, which understates the entropy of what is loosely bound.", "°C": [200, 300, 400], "forward": {"rev-vdW-DF2_zero_point_change_to_the_top_eV": -0.07, "rev-vdW-DF2_prefactor_over_the_top_at_300_°C_per_s": "6.3e+12", "log10_rate_constant_per_s": {"rev-vdW-DF2": [10.2, 10.7, 11.0], "r²SCAN+rVV10": [9.4, 10.0, 10.5], "optB88-vdW": [10.1, 10.7, 11.0], "RPBE": [9.8, 10.3, 10.7], "range": [0.8, 0.7, 0.5], "range_without_RPBE": [0.8, 0.7, 0.5]}}, "backward": {"rev-vdW-DF2_zero_point_change_to_the_top_eV": -0.06, "rev-vdW-DF2_prefactor_over_the_top_at_300_°C_per_s": "4.0e+12", "log10_rate_constant_per_s": {"rev-vdW-DF2": [6.9, 7.9, 8.6], "r²SCAN+rVV10": [5.9, 7.1, 7.9], "optB88-vdW": [5.5, 6.8, 7.6], "RPBE": [7.0, 8.0, 8.7], "range": [1.5, 1.2, 1.1], "range_without_RPBE": [1.4, 1.1, 1.0]}}, "from_the_gas": {"about": "Of an ideal gas that is trapped at every collision, and then either leaves or takes this step, on 15 sites a nm².", "collisions_per_site_and_s_at_10_Pa": [9300.0, 8500.0, 7800.0], "log10_chance_per_collision": {"rev-vdW-DF2": [0.0, 0.0, 0.0], "r²SCAN+rVV10": [0.0, 0.0, 0.0], "optB88-vdW": [0.0, 0.0, 0.0], "RPBE": [-3.8, -4.2, -4.4], "range": [3.8, 4.2, 4.4], "range_without_RPBE": [0.0, 0.0, 0.0]}}}, "in_rev-vdW-DF2": {"apart": {"SiH3N(CH3)2*": "N to 1 Si; Si to 2 Nb and 1 Si; H to 1 Nb (×2)", "N(CH3)2*": "N to 1 Nb and 1 Si", "SiH3*": "Si to 1 Nb and 1 Si; H to 1 Nb"}, "along_the_path": {"before": {"eV_against_the_top_on_the_structures_mesh": -0.04, "parting_N5–Si10_Å": 2.1, "bonded": "N to 1 Si; Si to 2 Nb and 2 Si; H to 1 Nb (×2)"}, "top": {"eV_against_the_top_on_the_structures_mesh": 0.0, "parting_N5–Si10_Å": 2.53, "bonded": "N to 1 Si; Si to 2 Nb and 2 Si; H to 1 Nb (×2)"}, "after": {"eV_against_the_top_on_the_structures_mesh": 0.0, "parting_N5–Si10_Å": 2.79, "bonded": "N to 1 Si; Si to 2 Nb and 2 Si; H to 1 Nb (×2)"}}, "at_the_top": {"bonds_to_the_slab_Å": {"N5–Si(s)": [1.8], "Si10–Si(s)": [2.53, 2.71], "Si10–Nb(s)": [2.63, 2.75], "H11–Nb(s)": [1.94], "H12–Nb(s)": [1.92]}, "own_bonds_Å": {"C1–N5": 1.46, "N5–C6": 1.46, "Si10–H11": 1.7, "Si10–H12": 1.7, "Si10–H13": 1.5}, "bader_charge_e": -1.02, "bader_charges_e": {"C1": 0.31, "N5": -1.4, "C6": 0.33, "Si10": 1.4}, "work_function_eV": {"clean": 4.98, "with_it": 4.46}, "d_band_centre_of_the_bonded_atoms_when_clean_eV": 0.62, "largest_move_of_a_slab_atom_Å": 0.17, "wavenumbers_cm-1": "17 91 130 161 190 204 231 259 285 290 325 506 530 593 609 733 918 1029 1063 1080 1112 1137 1159 1222 1348 1381 1402 1409 1412 1426 1428 1448 2109 2881 2888 2938 2946 2966 3007", "structure_Å": "C1 0.00 0.00 2.21; H2 0.57 0.77 1.67; H3 0.47 -0.18 3.19; H4 -1.02 0.39 2.38; N5 -0.03 -1.24 1.44; C6 -0.79 -2.28 2.13; H7 -0.71 -3.24 1.61; H8 -0.40 -2.41 3.16; H9 -1.86 -2.02 2.19; Si10 2.37 -1.95 1.07; H11 2.58 -0.27 0.91; H12 3.98 -2.52 1.19; H13 2.31 -1.92 2.56; Si(s) 0.18 -1.21 -0.34; Nb(s) 2.66 -0.19 -1.03; Nb(s) 4.06 -3.00 -0.66; Si(s) 1.63 -4.13 0.00"}}, "doubts": ["Some of these results are doubtful; see the notes after them."], "notes_on_the_results": {"doubts": ["On a rigid slab the saddle has no imaginary mode, so its lowest one is left out of the rates.", "On PET-MAD the molecule broke as it landed in 14 of 112 tries, so it probably also has a faster way to split than this one."]}, "run_times": ["a search for a fragment's poses with the learned potential PET-MAD (100 atoms): 944 s on 16 vCPUs (AMD EPYC).", "a search for a step's saddles with the learned potential PET-MAD (100 atoms): 413 s on 16 vCPUs (AMD EPYC).", "rev-vdW-DF2 search for a saddle and its ends in our DFT code, with the learned potential PET-MAD choosing the steps, 2 runs (100 atoms): 330 to 1,276 s each on 16 vCPUs (AMD EPYC, Intel Xeon).", "rev-vdW-DF2 relaxation of a slab in our DFT code (87 atoms): 33 s on 16 vCPUs (AMD EPYC).", "rev-vdW-DF2 single point on a slab in our DFT code, with a search for lower electronic states, 3 runs (87 to 100 atoms): 16 to 982 s each on 16 vCPUs (AMD EPYC, Intel Xeon).", "r²SCAN+rVV10 single point on a slab in our DFT code, with a search for lower electronic states, 2 runs (87 to 100 atoms): 89 to 613 s each on 16 vCPUs (AMD EPYC, Intel Xeon).", "optB88-vdW single point on a slab in our DFT code, with a search for lower electronic states, 2 runs (87 to 100 atoms): 48 to 70 s each on 16 vCPUs (AMD EPYC).", "RPBE single point on a slab in our DFT code, with a search for lower electronic states, 2 runs (87 to 100 atoms): 24 to 46 s each on 16 vCPUs (AMD EPYC).", "searches for saddles and their ends with a learned potential, and not DFT (100 atoms): 27 s on one shared H100.", "rev-vdW-DF2 force constants of an adsorbate by finite differences in our DFT code, 3 runs (100 atoms): 293 to 1,534 s each on 16 vCPUs (AMD EPYC, Intel Xeon)."]}